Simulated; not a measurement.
{"formula": "Sc2PTe", "space_group": "R-3m", "property": "relaxed structure and formation energy", "method": {"name": "r²SCAN", "program": "dft", "known_error": "On compounds other than oxides and halides in our tests, it missed measured formation enthalpies by 0.06 eV per atom and volumes by 1.6% on average. Its competing phases and elements may have used one too. Put on one zero, their energies agreed within 0.13 meV per atom in nine of ten, but about one magnetic run in fifty ended in another state."}, "notes": ["A learned potential took the relaxation's first steps, and DFT finished it. No distortion of lower symmetry was looked for, except any that an order of spins or orbitals brings, so the crystal may be unstable against one.", "The values with spin–orbit coupling rest on a further run, with no atom moved. All the others leave it out.", "The hull is built from a list of measured and predicted phases of these elements, in the same method. Most of those were relaxed by a learned potential and then loosely by DFT, which in a few left the potential's cell as it was.", "In our tests the cohesive energies of 22 transition metals missed by 0.4 eV per atom on average, and a compound carries its elements' errors in proportion.", "The states at the Fermi level are averaged over about 0.1 eV.", "The formation energy is relative to hcp Sc (ferromagnetic in r²SCAN, unlike the real metal; the moments lower that metal by about 40 meV per Sc atom), black P (measured enthalpies usually start from red P or else from white P, which lies higher) and trigonal Te."], "caution": "Some of these results are doubtful; see the notes after them.", "structure": {"cell": {"a": 3.902, "c": 19.936}, "sites": [["Sc", "6c", 0, 0, 0.2646], ["P", "3a", 0, 0, 0], ["Te", "3b", 0, 0, 0.5]], "relaxed_in": "r²SCAN", "before_relaxation": {"source": "a calculated one from the Alexandria database", "space_group": "R-3m", "cell": {"a": 3.898, "c": 19.993}, "sites": [["Sc", "6c", 0, 0, 0.2649], ["P", "3a", 0, 0, 0], ["Te", "3b", 0, 0, 0.5]]}}, "values": {"formation_energy_eV_per_atom": -1.579, "energy_above_hull_meV_per_atom": 36, "cohesive_energy_eV_per_atom": 5.01, "band_gap_eV": 0.0, "states_at_fermi_level_per_eV_per_atom": 0.45, "unenhanced_sommerfeld_coefficient_mJ_per_K2_per_mol_of_atoms": 1.05, "density_g_per_cm3": 4.71, "volume_Å3_per_atom": 21.91, "magnetic_order": "none", "formation_energy_with_spin_orbit_eV_per_atom": -1.575, "band_gap_with_spin_orbit_eV": 0.0, "states_at_fermi_level_with_spin_orbit_per_eV_per_atom": 0.45, "dimensions_of_bonding": 3, "is_polar": false, "nearest_neighbours_Å": {"Sc–P": 2.64, "Sc–Te": 2.98}, "neighbours": {"Sc": "3 P at 2.64 Å, 3 Te at 2.98 Å and 3 Sc at 3.55 Å [ScP₃Te₃ octahedron, angles 82 to 95°]", "P": "6 Sc at 2.64 Å", "Te": "6 Sc at 2.98 Å"}, "lowest_mixture_of_other_formulas": [{"formula": "Sc3P2Te", "space_group": "P6_3/mmc", "share_of_atoms": 0.667, "formation_energy_eV_per_atom": -1.657, "structure_is_from": "Alexandria"}, {"formula": "Sc6PTe5", "space_group": "C2/m", "share_of_atoms": 0.333, "formation_energy_eV_per_atom": -1.42, "structure_is_by_analogy": true}], "energy_above_that_mixture_meV_per_atom": -1}, "notes_on_the_results": {"notes": ["Through its 3 P and 3 Te, Sc shares edges with 12 Sc, and corners with 6 Sc (Sc–P/Te–Sc 180°).", "The crystal lies 36 meV per atom above another structure of this formula, one built by analogy with a form of Sc₂CTe, in space group P6_3/mmc. That structure has a formation energy of −1.615 eV per atom and 21.8 Å³ per atom, and is listed with 8 atoms in its primitive cell. On its own mesh of k-points, that structure's gap is zero in r²SCAN.", "The relaxed crystal is itself among the listed phases, one from Alexandria.", "No lower state came from starting with parallel spins. The first, coarse run had moments, which died in the relaxation."]}, "run_times": {"relaxation_and_ground_state": ["The learned potential PET-MAD, first guess at the structure, which DFT may not use (4 atoms): 13 s on 4 vCPUs (Intel Xeon).", "r²SCAN single point, 4 runs (4 atoms): from 6 s (392 k-points, light settings) to 8 s (108 k-points, spin-polarised) on 4 vCPUs (AMD EPYC), summing to 27 s.", "r²SCAN relaxation, 2 runs (4 atoms, 500 k-points, spin-polarised, 5 steps): 13 to 16 s each on 4 vCPUs (AMD EPYC).", "r²SCAN relaxation (4 atoms, 2,916 k-points, 5 steps): 12 s on 16 vCPUs (AMD EPYC).", "r²SCAN single point with band energies (4 atoms, 500 k-points, bands at 266 k-points): 11 s on 4 vCPUs (AMD EPYC).", "r²SCAN single point with density of states (4 atoms, 1,728 k-points): 13 s on 4 vCPUs (AMD EPYC).", "r²SCAN+SOC single point with density of states (4 atoms, 1,728 k-points): 13 s on 16 vCPUs (AMD EPYC).", "Together these used 13 vCPU-minutes."]}}